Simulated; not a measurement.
{"material": "amorphous SiO₂/largely crystalline HfO₂ with an oxide layer of 75% U and 25% Yb", "family": "dipole layers between amorphous silica and largely crystalline hafnia", "design": {"dopant": "U", "codopant": "Yb", "share": 25}, "added_cations_1e14_per_cm2": {"U": 5.44, "Yb": 1.81}, "method": "Learned potentials made this structure. NEP89 quenched the two films, and PET-MAD relaxed them, and then, with every mass set to 25 u, melted the middle of the stack at 5000 K, held it at 3200 K for 4.5 ps, cooled it to 1400 K in 9 ps and then to 100 K, and relaxed it. r²SCAN in VASP at 420 eV (PAW, Γ point, dipole correction) then relaxed it for up to 12 steps, towards 0.12 eV/Å. Atoms tagged 0 stayed where the potentials put them, and those tagged 2 moved as one body. A threshold shift is the vacuum step of a blank, which is the same stack with a layer of HfO₂, less this stack's. The learned potential is poor for open 4f shells, so it melted Lu in place of Yb, and only the DFT relaxation tells the two apart. There Yb is trivalent, with its 4f electrons held in the core, so their levels are left out of the gap. Our DFT code has no PAW file of Eu, Gd or Yb with 4f in the core, so VASP calculated these cells. The undoped ones are our DFT code's.", "check_against_measurements": "This method missed its check: for six elements, differences between mean shifts were 0.32 V off, where 0.25 was allowed and predicting no change gives 0.44. That supports a large change's direction, and not its size. The other quantities are unchecked. No measured shift was compared for U. No measured shift was compared for Yb.", "limits": "There is no silicon channel, gate metal or fixed charge, and the layer was put at the interface by hand. The potentials have no explicit long-range electrostatics. PET-MAD's energies favour large dipoles more than r²SCAN's do, so it probably exaggerates differences between layers. The slab's free faces can set its gap. The melt's height is fixed by an assumed volume for each oxide, which the added thickness mostly repeats.", "note": "This is one small glass. Its step scatters from glass to glass by 0.6 to 1.2 V, depending on the layer, so only the mean of many is a prediction. A state's shares are of its weight inside VASP's PAW spheres, and another division would give other shares.", "zero_of_the_shifts": "The blank only adds HfO₂ to HfO₂, which should shift nothing, yet its vacuum step lies 0.26 ± 0.05 V from that of the stack with no layer, for an unknown cause. So the zero of these shifts is unsure by about that much, and those from the blank were mostly more negative than the measured ones. This layer's mean shift is negative from the blank and positive from the stack with no layer, so the calculation doesn't show which way it moves a threshold.", "threshold_shift_of_all_cells_V": {"mean": -0.079, "standard_error": 0.065, "cells": 127, "mean_from_the_stack_with_no_layer": 0.186}, "r2SCAN": {"vacuum_step_hafnia_less_silica_eV": -0.414, "slab_gap_eV": 0.678, "highest_filled_state_shares": {"O": 0.94, "Si": 0.0, "Hf": 0.06, "U": 0.0, "Yb": 0.0}, "lowest_empty_state_shares": {"O": 0.03, "Si": 0.0, "Hf": 0.0, "U": 0.97, "Yb": 0.0}, "threshold_shift_V": -0.816, "largest_force_left_eV_per_angstrom": 0.151, "dopants": {"U": {"effective_coordination_number": 4.66, "oxygen_bond_angstrom": 2.031, "share_of_its_oxygens_on_Si": 0.26, "share_of_its_oxygens_on_Hf": 0.52}, "Yb": {"effective_coordination_number": 5.96, "oxygen_bond_angstrom": 2.244, "share_of_its_oxygens_on_Si": 0.08, "share_of_its_oxygens_on_Hf": 0.67}}, "Si_O_Si_bridges": 43, "oxygens_on_one_Si": 10, "O_O_bonds": 0}, "structure_from_the_learned_potentials": {"cell_angstrom": [10.5, 10.5, 30.0], "elements": "O Si O O Si Si O O O O O Si O Si O Si O O Si O O O O Si Si O Si O Si O Si O O O Si Si O O Si O O O Si O Si O Si Si Si O O O Si Si O O O Si O O O O O O O Si O O O O O O O O O Hf Hf O O O O O O O O Hf O O O O O O O Hf O O O O O O Hf Hf O O O O Hf O Hf Hf O O O Hf Hf O O O O Hf O O O Hf O Hf O O O Hf Hf Hf O Hf O Hf O Hf Hf Hf Hf O O Hf O U O U U O O U O O O O O O Yb O O U O Yb O O O O O O U O O", "tags": "10000011001001100010110110111100101010111001000100110000111000100000101021221112222212211222121221111221111112211112122111212222222222111122111111111111111111111111111111111", "positions_angstrom": [[8.301, 9.505, 9.516], [5.124, 1.172, 6.13], [5.323, 3.706, 8.468], [8.865, 1.651, 5.832], [7.66, 2.62, 6.351], [10.136, 1.412, 6.803], [5.04, 1.136, 12.556], [3.954, 0.4, 10.271], [8.237, 4.099, 6.099], [4.528, 6.225, 8.474], [10.089, 9.382, 11.57], [8.641, 9.618, 7.959], [7.549, 8.554, 5.108], [9.095, 0.054, 15.82], [8.268, 0.396, 14.485], [0.167, 6.698, 8.494], [8.772, 8.165, 7.257], [3.753, 8.69, 8.935], [2.969, 10.038, 9.312], [9.89, 0.076, 7.681], [8.902, 3.383, 10.312], [8.927, 6.954, 17.63], [0.75, 8.021, 7.697], [9.702, 7.836, 11.34], [0.606, 0.049, 11.123], [2.434, 0.303, 7.993], [7.2, 8.76, 10.459], [8.08, 7.809, 11.405], [2.116, 4.107, 10.813], [3.36, 4.43, 9.883], [5.025, 7.752, 8.518], [9.002, 6.321, 5.289], [6.134, 1.777, 10.188], [10.246, 2.674, 7.831], [8.564, 3.805, 11.875], [6.013, 2.256, 8.664], [1.285, 0.612, 12.476], [3.163, 4.462, 7.07], [10.174, 2.678, 9.528], [1.714, 5.359, 11.75], [6.315, 9.865, 11.231], [3.552, 1.296, 5.749], [1.809, 5.321, 6.768], [5.721, 1.213, 15.471], [9.44, 5.14, 6.317], [1.423, 5.681, 8.321], [2.34, 0.419, 6.384], [0.506, 5.522, 12.833], [8.935, 7.883, 5.649], [7.305, 10.165, 7.235], [1.677, 9.742, 10.208], [3.635, 6.348, 17.622], [4.047, 4.688, 8.462], [1.264, 8.144, 6.148], [5.156, 1.198, 7.767], [0.493, 4.634, 6.048], [6.204, 7.859, 9.592], [5.34, 0.649, 11.05], [10.391, 1.212, 10.216], [9.471, 5.82, 7.795], [0.996, 1.225, 5.978], [10.416, 8.448, 5.245], [7.921, 2.38, 12.543], [2.024, 6.709, 5.902], [6.22, 2.295, 5.639], [6.49, 9.203, 6.187], [7.465, 2.416, 7.956], [5.609, 8.139, 7.042], [10.244, 7.164, 9.959], [2.268, 9.375, 5.861], [0.918, 3.604, 9.895], [5.518, 10.246, 5.452], [4.646, 4.972, 24.842], [10.292, 1.136, 16.12], [7.131, 10.221, 23.075], [8.606, 3.222, 24.461], [8.382, 4.806, 17.918], [0.73, 3.444, 19.137], [5.001, 1.524, 19.021], [1.881, 3.218, 23.076], [4.648, 8.47, 24.839], [7.128, 3.222, 23.079], [9.853, 3.23, 22.874], [4.649, 1.471, 24.839], [0.78, 6.382, 19.095], [6.016, 4.972, 23.369], [4.606, 10.223, 22.882], [9.979, 4.258, 12.6], [1.527, 2.98, 15.05], [1.881, 6.718, 23.078], [2.206, 1.466, 24.889], [9.901, 1.473, 24.828], [10.075, 9.228, 15.924], [0.767, 4.969, 23.361], [3.237, 6.896, 20.098], [7.46, 8.472, 24.89], [2.205, 4.966, 24.891], [5.88, 1.48, 21.33], [9.034, 2.813, 17.776], [7.13, 10.252, 19.519], [1.119, 10.205, 20.484], [0.77, 8.467, 23.358], [4.602, 6.724, 22.883], [5.92, 4.908, 21.226], [1.927, 1.554, 17.54], [1.409, 9.039, 18.764], [8.452, 1.09, 18.791], [8.805, 6.62, 14.782], [5.264, 5.13, 17.329], [0.771, 1.468, 23.358], [7.461, 1.47, 24.889], [3.912, 4.19, 19.558], [0.561, 8.413, 21.228], [5.066, 10.344, 20.468], [0.512, 2.996, 16.941], [2.206, 8.469, 24.889], [2.537, 2.902, 11.806], [7.13, 6.721, 23.079], [1.883, 10.219, 23.073], [9.972, 6.719, 20.694], [6.119, 6.478, 18.953], [8.952, 5.073, 19.893], [9.899, 4.974, 24.835], [9.956, 3.289, 20.736], [9.901, 8.47, 24.83], [8.607, 6.72, 24.462], [4.601, 3.227, 22.884], [9.854, 6.722, 22.874], [7.459, 4.971, 24.892], [3.351, 3.217, 24.468], [8.607, 10.22, 24.459], [6.018, 1.471, 23.368], [9.857, 10.222, 22.874], [3.353, 10.217, 24.465], [3.072, 9.729, 16.956], [5.851, 3.102, 20.165], [5.788, 8.476, 21.258], [5.108, 6.695, 20.716], [3.353, 6.717, 24.468], [6.019, 8.472, 23.367], [3.232, 8.216, 18.269], [0.642, 4.999, 21.256], [0.543, 1.558, 21.211], [1.138, 10.261, 17.176], [10.284, 6.942, 12.532], [6.685, 1.721, 13.98], [7.06, 5.503, 16.513], [2.718, 1.824, 13.501], [2.197, 5.081, 19.23], [4.84, 5.619, 15.285], [1.377, 7.399, 16.609], [10.271, 6.869, 15.886], [1.859, 4.54, 17.213], [4.942, 8.934, 18.896], [10.26, 0.327, 18.935], [7.467, 4.914, 12.24], [1.125, 5.706, 14.316], [6.308, 7.271, 13.684], [2.911, 4.62, 15.342], [4.027, 3.202, 14.022], [9.892, 4.774, 16.51], [6.693, 5.63, 14.257], [6.52, 8.349, 16.824], [4.061, 1.394, 17.121], [8.089, 0.02, 17.092], [7.013, 3.73, 14.653], [3.01, 0.664, 14.911], [4.263, 3.499, 16.793], [8.129, 2.474, 20.291], [8.393, 7.894, 20.02], [7.293, 8.312, 18.44], [3.068, 10.322, 20.385], [6.574, 3.856, 18.447]]}, "structure_after_r2SCAN": {"cell_angstrom": [10.5, 10.5, 30.0], "elements": "O Si O O Si Si O O O O O Si O Si O Si O O Si O O O O Si Si O Si O Si O Si O O O Si Si O O Si O O O Si O Si O Si Si Si O O O Si Si O O O Si O O O O O O O Si O O O O O O O O O Hf Hf O O O O O O O O Hf O O O O O O O Hf O O O O O O Hf Hf O O O O Hf O Hf Hf O O O Hf Hf O O O O Hf O O O Hf O Hf O O O Hf Hf Hf O Hf O Hf O Hf Hf Hf Hf O O Hf O U O U U O O U O O O O O O Yb O O U O Yb O O O O O O U O O", "tags": "10000011001001100010110110111100101010111001000100110000111000100000101021221112222212211222121221111221111112211112122111212222222222111122111111111111111111111111111111111", "positions_angstrom": [[8.313, 9.507, 9.522], [5.124, 1.172, 6.13], [5.323, 3.706, 8.468], [8.865, 1.651, 5.832], [7.66, 2.62, 6.351], [10.136, 1.412, 6.803], [5.098, 1.157, 12.585], [4.002, 0.365, 10.28], [8.237, 4.099, 6.099], [4.528, 6.225, 8.474], [10.132, 9.287, 11.598], [8.641, 9.618, 7.959], [7.549, 8.554, 5.108], [9.313, -0.649, 15.741], [8.49, -0.281, 14.402], [0.167, 6.698, 8.494], [8.772, 8.165, 7.257], [3.753, 8.69, 8.935], [2.982, 10.038, 9.317], [9.89, 0.076, 7.681], [8.888, 3.24, 10.296], [8.948, 6.29, 17.575], [0.75, 8.021, 7.697], [9.708, 7.751, 11.371], [0.635, -0.015, 11.171], [2.434, 0.303, 7.993], [7.224, 8.766, 10.48], [8.081, 7.776, 11.413], [2.129, 3.998, 10.784], [3.358, 4.405, 9.868], [5.025, 7.752, 8.518], [9.002, 6.321, 5.289], [6.151, 1.774, 10.185], [10.246, 2.674, 7.831], [8.637, 3.49, 11.896], [6.013, 2.256, 8.664], [1.284, 0.509, 12.561], [3.163, 4.462, 7.07], [10.201, 2.615, 9.522], [1.75, 5.222, 11.769], [6.397, 9.903, 11.308], [3.552, 1.296, 5.749], [1.809, 5.321, 6.768], [6.03, 0.58, 15.385], [9.44, 5.14, 6.317], [1.423, 5.681, 8.321], [2.34, 0.419, 6.384], [0.498, 5.345, 12.79], [8.935, 7.883, 5.649], [7.305, 10.165, 7.235], [1.719, 9.721, 10.241], [3.742, 5.652, 17.498], [4.047, 4.688, 8.462], [1.264, 8.144, 6.148], [5.156, 1.198, 7.767], [0.493, 4.634, 6.048], [6.189, 7.913, 9.608], [5.365, 0.661, 11.069], [10.472, 1.168, 10.243], [9.471, 5.82, 7.795], [0.996, 1.225, 5.978], [10.416, 8.448, 5.245], [8.261, 1.97, 12.531], [2.024, 6.709, 5.902], [6.22, 2.295, 5.639], [6.49, 9.203, 6.187], [7.465, 2.416, 7.956], [5.609, 8.139, 7.042], [10.242, 7.136, 9.963], [2.268, 9.375, 5.861], [0.889, 3.621, 9.858], [5.518, 10.246, 5.452], [4.869, 4.332, 24.733], [10.444, 0.498, 16.055], [7.354, 9.58, 22.966], [8.828, 2.581, 24.352], [8.482, 4.075, 17.978], [0.807, 2.784, 19.036], [5.009, 0.889, 18.955], [2.104, 2.578, 22.967], [4.871, 7.83, 24.73], [7.351, 2.582, 22.97], [10.076, 2.589, 22.765], [4.872, 0.831, 24.73], [0.806, 5.81, 19.001], [6.239, 4.332, 23.26], [4.829, 9.583, 22.773], [10.033, 4.045, 12.564], [1.549, 2.679, 15.048], [2.104, 6.078, 22.969], [2.429, 0.826, 24.78], [10.124, 0.833, 24.719], [10.364, 8.574, 15.821], [0.99, 4.328, 23.252], [3.358, 6.279, 19.933], [7.683, 7.832, 24.781], [2.428, 4.325, 24.782], [6.062, 0.845, 21.209], [9.072, 2.138, 17.598], [7.244, 9.615, 19.359], [1.291, 9.55, 20.414], [0.993, 7.827, 23.25], [4.825, 6.083, 22.774], [6.048, 4.297, 21.146], [2.093, 0.972, 17.398], [1.652, 8.433, 18.659], [8.65, 0.426, 18.686], [8.809, 6.097, 14.793], [5.398, 4.45, 17.35], [0.994, 0.827, 23.249], [7.684, 0.83, 24.78], [3.972, 3.562, 19.558], [0.732, 7.753, 21.121], [5.193, 9.714, 20.386], [0.626, 2.37, 16.879], [2.429, 7.829, 24.78], [2.503, 2.681, 11.632], [7.353, 6.08, 22.97], [2.106, 9.578, 22.964], [10.046, 6.129, 20.63], [6.22, 5.848, 18.884], [9.108, 4.392, 19.892], [10.122, 4.333, 24.726], [10.176, 2.581, 20.703], [10.124, 7.829, 24.721], [8.83, 6.079, 24.354], [4.824, 2.586, 22.775], [10.076, 6.082, 22.765], [7.682, 4.33, 24.783], [3.574, 2.577, 24.359], [8.83, 9.579, 24.35], [6.241, 0.83, 23.258], [10.079, 9.581, 22.765], [3.576, 9.577, 24.356], [3.208, 9.096, 16.756], [5.682, 2.475, 20.16], [5.94, 7.829, 21.118], [5.206, 6.051, 20.663], [3.576, 6.077, 24.359], [6.242, 7.831, 23.258], [3.382, 7.569, 18.072], [0.906, 4.384, 21.126], [0.816, 0.914, 21.13], [1.328, 9.672, 17.101], [10.256, 6.762, 12.518], [6.996, 1.148, 13.896], [7.204, 4.624, 16.447], [2.764, 1.76, 13.454], [2.212, 4.482, 19.235], [4.994, 5.226, 15.342], [1.582, 6.644, 16.557], [10.319, 6.26, 15.977], [1.982, 3.901, 17.292], [5.062, 8.331, 18.749], [10.465, -0.304, 18.836], [7.481, 4.501, 12.365], [1.091, 5.402, 14.302], [6.239, 6.764, 13.568], [2.901, 4.487, 15.473], [3.771, 3.375, 13.836], [10.045, 4.198, 16.584], [6.764, 5.219, 14.344], [6.6, 7.479, 16.683], [4.207, 0.841, 16.938], [8.324, -0.823, 17.017], [6.875, 3.008, 14.507], [3.298, 0.574, 14.832], [4.381, 2.944, 16.661], [8.534, 1.651, 20.219], [8.525, 7.256, 19.934], [7.312, 7.71, 18.36], [3.225, 9.679, 20.368], [6.655, 3.21, 18.558]]}, "run_times": ["melt and quench of 2 cells with the learned potential PET-MAD, 64 runs (173 atoms): 2,969 to 5,810 s each on 4 vCPUs (AMD EPYC, Intel Xeon).", "r²SCAN relaxation in VASP, 127 runs (173 atoms): 1,730 to 6,597 s each on 16 vCPUs (AMD EPYC, Intel Xeon).", "HSE06 single point in VASP, 4 runs (173 atoms): 1,782 to 3,195 s each on 16 vCPUs (AMD EPYC, Intel Xeon).", "r²SCAN relaxation in VASP, with no result as it passed its time limit: 24,004 s on 16 vCPUs (Intel Xeon)."]}